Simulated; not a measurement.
{"formula": "Na5BaCl7", "space_group": "Cmcm", "property": "Bader charges", "method": {"name": "r²SCAN+rVV10, with Bader's analysis of the density", "program": "our DFT code", "known_error": "In our tests on over 100 crystals, our DFT code's and VASP's mean charges of an element differed by 0.01 e in the median, and by about 0.3 e at most, in perchlorates, where our DFT code's match a calculation with all the electrons."}, "notes": ["Sites are numbered by element in the order of the structure's list, and are given only where an element's atoms differ by 0.05 e or more.", "A Bader charge is not an oxidation state: in a salt it's usually smaller, and in an alloy it also counts how the atoms share the space.", "Our own script averages the atoms' charges, and gives any maximum of the density on a bond between two like atoms of a non-metal or metalloid to those atoms.", "The remaining notes are on the crystal's structure and ground state.", "The gap of a halide in r²SCAN+rVV10 is typically 25 to 35% too narrow, by our tests."], "structure": {"cell": {"a": 4.086, "b": 12.941, "c": 23.317}, "sites": [["Na", "4a", 0, 0, 0], ["Na", "8f", 0, 0.2743, 0.0706], ["Na", "8f", 0, 0.4588, 0.6411], ["Ba", "4c", 0, 0.7969, 0.25], ["Cl", "4c", 0, 0.4698, 0.25], ["Cl", "8f", 0, 0.0956, 0.6114], ["Cl", "8f", 0, 0.1806, 0.173], ["Cl", "8f", 0, 0.3654, 0.5347]], "relaxed_in": "r²SCAN+rVV10", "starting_structure": "a calculated one from the Alexandria database"}, "values": {"mean_charges_e": {"Na": 0.88, "Ba": 1.6, "Cl": -0.86}, "charges_of_unlike_sites_e": {"Cl1": -0.82, "Cl2": -0.87, "Cl3": -0.83, "Cl4": -0.88}, "mean_basin_volumes_Å3": {"Na": 9.1, "Ba": 25.8, "Cl": 33.9}}, "ground_state": {"method": "r²SCAN+rVV10", "program": "our DFT code", "energy_above_hull_meV_per_atom": 25, "magnetic_order": "none"}, "run_times": {"this_property": ["Our DFT code, r²SCAN+rVV10 single point with Bader charges (26 atoms, 80 k-points): 12 s on 16 vCPUs (AMD EPYC)."]}}